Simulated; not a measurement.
{"formula": "MgHg3Te4", "space_group": "P-43m", "property": "doping limits", "method": {"name": "r²SCAN+rVV10 supercells of the charged native defects, at one k-point, corrected for their size, and set against HSE06's band edges", "program": "VASP 6.6.1, with our DFT code for the band edges and the permittivity, and pydefect 0.10.1 for the correction", "known_error": "Where two crystals' limits differed by 0.75 eV or more, the one with the lower value had reached the higher measured carrier density in 26 of 26 p-type pairs, mostly against three oxides, and 36 of 47 n-type ones, and in wide gaps the limits can be too hopeful by 0.7 eV or more."}, "notes": ["A limit is the Fermi level at which the first of these native defects costs nothing, and says nothing of whether a dopant dissolves or is shallow.", "The remaining notes are on the crystal's structure and ground state.", "The ground state's two gaps alone don't show whether spin–orbit coupling has inverted the bands.", "With spin–orbit coupling a gap in r²SCAN+rVV10 is usually too narrow, unless the bands are inverted, so it needn't be nearer the real one than the gap without."], "caution": "Some of these results are doubtful; see the notes after them.", "structure": {"cell": {"a": 6.504}, "sites": [["Mg", "1a", 0, 0, 0], ["Hg", "3c", 0, 0.5, 0.5], ["Te", "4e", 0.2473, 0.2473, 0.2473]], "relaxed_in": "r²SCAN+rVV10", "starting_structure": "a calculated one, made by putting other elements into a structure from the Materials Project or the Crystallography Open Database and relaxing it with the learned potential PET-OMat"}, "values": {"host_band_gap_eV": 0.77, "p_type_limit_above_valence_band_eV": -0.04, "n_type_limit_below_conduction_band_eV": -0.28, "growth_for_these_limits": "the best for each doping"}, "ground_state": {"method": "r²SCAN+rVV10", "program": "our DFT code", "energy_above_hull_meV_per_atom": 13, "magnetic_order": "none"}, "notes_on_the_results": {"notes": ["The limits are from vacancies of Mg, Hg and Te; interstitial Mg, Hg and Te; the antisites Te on Mg, Te on Hg, Mg on Te and Hg on Te. Net charges are in brackets, with any spin. With its electrons paired, each is taken at its usual charges, or, if it has none, at growing charges of both signs, up to one that is too great for it, and beyond 4 only as far as its ions' full charges lead. Unpaired electrons are tried where one of those states has a level for them. A listed state needn't be the defect's stable one anywhere in the gap, and at a high charge may include carriers that the host traps beside it. The supercell has 48 atoms, and its images lie 11.3 Å apart. There, at one mean-value k-point, away from Γ, VASP relaxed 46 defect structures with PBEsol, and then, with r²SCAN+rVV10, each defect's best at each charge that it held. A relaxation stops, often at its first step in the second functional, once it is predicted to gain under 4 meV more in the first or 8 meV in the second, and that gain is counted. One that runs out of steps may have up to 50 meV left. The size correction (after Kumagai and Oba) uses a static permittivity of 16.8, from our DFT code's perturbation theory with r²SCAN. That functional gives this crystal a direct gap of only 0.40 eV, so the permittivity is a rough one, from a coarse k-mesh that avoids the points of high symmetry.", "Aligned by the mean electrostatic potential, HSE06's valence-band top lies 0.21 eV below r²SCAN+rVV10's, and its conduction-band bottom 0.19 eV above r²SCAN+rVV10's, whose gap is 0.36 eV with the supercell's settings. These values leave out spin–orbit coupling, which narrows the ground state's gap by 0.24 eV. The chemical potentials are bounded by the crystal's competing phases, calculated in our DFT code with r²SCAN+rVV10 at 0 K. Any lower form of its own formula is ignored. These energies put the crystal 13 meV per atom above its competing phases of other formulas, which is within the functional's error, so it is taken as level with them, which narrows the chemical potentials' range or fixes them.", "p-type limit: −0.04 eV, counted from the valence-band top into the gap, and so inside the band. Only with the Fermi level there would interstitial Mg (2+) cost nothing. By HSE06's edges that is too near the edge to tell whether p-type doping is hindered. This is with chemical potentials, counted from the elements at 0 K, of −1.97 eV for Mg, −0.23 eV for Hg and −0.09 eV for Te, in equilibrium with solid HgTe from the Materials Project, solid MgTe from the Materials Project and solid MgTe₂ from the Materials Project.", "In that growth, with the Fermi level at the valence-band top, the formation energies, in the order in which the donors would pin it, are 0.09 eV for interstitial Mg (2+), 0.30 eV for interstitial Hg (2+), 0.76 eV for Hg on Te (2+), 1.64 eV for Mg on Te (4+), 0.83 eV for the Te vacancy (2+), 0.90 eV for Te on Mg (2+), 1.36 eV for Te on Mg (3+, spin 1/2), 1.05 eV for Te on Hg (2+), 2.03 eV for Mg on Te (2+), 1.05 eV for interstitial Hg (+, spin 1/2), 1.13 eV for Te on Mg (+, spin 1/2), 1.27 eV for Te on Hg (+, spin 1/2), 1.70 eV for Hg on Te (+, spin 1/2) and 2.69 eV for Mg on Te (+, spin 1/2). Where a defect costs more at a greater charge, by these energies it never takes that charge with the Fermi level in the gap. Interstitial Mg (2+) has 4 Te at 2.84 Å, 4 Hg at 3.33 Å and 2 Mg at 3.39 Å.", "n-type limit: −0.28 eV, counted from the conduction-band bottom into the gap, and so inside the band. Only with the Fermi level there would the Mg vacancy (2−) cost nothing. By HSE06's edges that is too near the edge to tell whether n-type doping is hindered. This is with chemical potentials, counted from the elements at 0 K, of −1.74 eV for Mg, 0.00 eV for Hg and −0.32 eV for Te, in equilibrium with elemental Hg, solid HgTe from the Materials Project and solid MgTe from the Materials Project.", "In that growth, with the Fermi level at the conduction-band bottom, the formation energies, in the order in which the acceptors would pin it, are 0.56 eV for the Mg vacancy (2−), 0.77 eV for the Hg vacancy (2−), 2.56 eV for the Te vacancy (3−, spin 1/2), 1.74 eV for the Te vacancy (2−), 3.53 eV for Hg on Te (4−), 1.91 eV for Hg on Te (2−), 3.07 eV for Hg on Te (3−, spin 1/2), 1.35 eV for the Mg vacancy (−, spin 1/2), 2.72 eV for Mg on Te (2−), 1.59 eV for the Hg vacancy (−, spin 1/2), 1.83 eV for the Te vacancy (−, spin 1/2), 2.04 eV for Hg on Te (−, spin 1/2), 4.36 eV for interstitial Te (2−), 2.81 eV for Mg on Te (−, spin 1/2) and 3.85 eV for interstitial Te (−, spin 1/2). Where a defect costs more at a greater charge, by these energies it never takes that charge with the Fermi level in the gap. For Mg on Te (4−) there is only a rough estimate from PBEsol, by which it would pin the Fermi level later. Around the Mg vacancy (2−), its 4 nearest Te (at first 2.79 Å away) move about 0.35 Å inwards.", "Te on Mg (4+), Te on Hg (4+), Te on Hg (3+), Hg on Te (4+) and Hg on Te (3+) are left out, since each doesn't hold that charge here, and takes electrons from the valence band or from distant atoms. Whether a defect holds a charge was tested only in PBEsol or r²SCAN, so a state that is left out might be held with the Fermi level between r²SCAN's band edge and HSE06's. The p-type limit lies beyond r²SCAN's own band edge, so such a state could pin the Fermi level sooner. A hole or an electron in a wide orbital that is made of a band's own states is taken to move with that band's edge from r²SCAN to HSE06. The formation energies above include that change, which is 0.21 eV for the Mg vacancy (−, spin 1/2) and 0.21 eV for the Hg vacancy (−, spin 1/2).", "Another form of this crystal is 1 meV per atom lower, so this one may be unstable to a distortion that this supercell can't hold.", "The remaining notes are on the crystal's structure and ground state.", "In r²SCAN+rVV10, a gap as narrow as this crystal's is often half the real one, or less."]}, "run_times": {"this_property": ["Our DFT code, r²SCAN single point, 2 runs (8 atoms): 5 s (32 k-points) and 10 s (128 k-points) on 4 vCPUs (Intel Xeon 6975P-C).", "Our DFT code, r²SCAN single point with band energies, 3 runs (8 atoms, 5×5×5 k-mesh): from 7 s (bands at 4 k-points) to 26 s (bands at 36 k-points) on 4 vCPUs, summing to 45 s.", "Our DFT code, HSE06 single point with band energies (8 atoms, 54 k-points, bands at 1 k-point): 41 s on 16 vCPUs (AMD EPYC).", "Our DFT code, r²SCAN DFPT permittivity and Born charges with their ground state (8 atoms, 32 k-points): 5.0 min on 4 vCPUs (Intel Xeon 6975P-C).", "Our DFT code, r²SCAN DFPT Γ-point phonons with their ground state (8 atoms, 32 k-points): 13 min on 4 vCPUs (Intel Xeon 6975P-C).", "pydefect, finite-size charge corrections, 75 runs: 2 to 3 s each on 4 vCPUs (AMD EPYC), summing to 2.6 min.", "Its runs, timed or not, include those on the perfect crystal, and any on an element, but not those behind its hull of competing phases."]}}